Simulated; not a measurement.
{"formula": "Li2PaPuCl8", "space_group": "P-1", "property": "plasma frequency and Fermi velocity", "method": {"name": "r²SCAN+U (U = 1 eV on Pu)", "program": "The DFT code and BoltzTraP2 26.3.1", "known_error": "In our tests on 28 metals, its plasma frequencies missed the measured ones by 13% in the median and were mostly too high, most of all in the magnets Fe and FeSn, at 1.7 and 2.6 times the measured."}, "notes": ["BoltzTraP2 interpolated the bands from 2602 irreducible k-points. The sums over the Fermi surface are at 300 K, without spin–orbit coupling. The plasma frequency is Drude's, unscreened. All electrons are taken to have one mean free path λ, which isn't calculated. Correlations that make electrons heavier are left out.", "In reality an actinide's 5f bands are much changed by spin–orbit coupling and by correlation, which are left out, so these figures are only a rough guide wherever those bands reach the Fermi level.", "These figures depend on the U, and this method can leave a real Mott insulator metallic.", "These are the figures of the magnetic order that is given, and can change much with that order.", "The remaining notes are on the crystal's structure and ground state.", "Few compounds of Pa have been made, so a missing competing phase is likelier than usual.", "A partly filled 5f shell has several states in r²SCAN, and a calculation can end in one that is up to 0.1 eV per atom above the lowest, with another gap and another ranking of the magnetic orders.", "The ground state's moments on protactinium and plutonium are the spins alone, without the orbital moments that spin–orbit coupling brings. The real moments on protactinium and plutonium, and their order, may be quite different, or they may vanish.", "r²SCAN+U can choose the wrong magnetic order, or give one to a crystal that really has none."], "caution": "Some of these results are doubtful; see the notes after them.", "values": {"plasma_frequency_eV": 0.45, "rms_fermi_velocity_1e5_m_per_s": 0.99, "resistivity_times_mean_free_path_1e-16_ohm_m2": 275, "lowest_plasma_frequency_eV": 0.03, "highest_plasma_frequency_eV": 0.77, "resistivity_times_mean_free_path_along_best_axis_1e-16_ohm_m2": 93.1, "resistivity_times_mean_free_path_along_worst_axis_1e-16_ohm_m2": null, "spin_polarisation_of_current_percent": 100}, "structure": {"cell": {"a": 6.533, "b": 6.686, "c": 8.468, "alpha": 106.87, "beta": 90.03, "gamma": 100.66}, "sites": [["Li", "2i", 0.4546, 0.6353, 0.6775], ["Pa", "1a", 0, 0, 0], ["Pu", "1b", 0, 0, 0.5], ["Cl", "2i", 0.1103, 0.7667, 0.1871], ["Cl", "2i", 0.1197, 0.7562, 0.7026], ["Cl", "2i", 0.3753, 0.2495, 0.0597], ["Cl", "2i", 0.3925, 0.2643, 0.5476]], "relaxed_in": "r²SCAN+U (U = 1 eV on Pu)", "starting_structure": "a calculated one from the Alexandria database"}, "ground_state": {"method": "r²SCAN+U", "program": "dft", "energy_above_hull_meV_per_atom": 48, "magnetic_order": "ferromagnetic", "kind_of_order_is_decided_in_this_method": false}, "notes_on_the_results": {"notes": ["The plasma frequency is 0.77 eV along c, 0.07 at 9° from the normal to the ac plane and 0.03 at 3° from the normal to the bc plane, with a root mean square of 0.45.", "The resistivity times λ is 93.1 × 10⁻¹⁶ Ω m² along c, 8100 at 5° from the normal to the ac plane and 30000 at 5° from a, with a harmonic mean of 275. A product of over 999 isn't given as a value, since it is only rough, and the k-mesh's noise can make it far too low.", "The mean plasma frequency is 0.45 eV for the majority spin and 0.00 eV for the minority spin, which add in squares. In these sums the two spins have 0.22 and 0.00 states per eV and atom. With one relaxation time, the current's spin polarisation is 100%, in favour of the majority spin.", "A plasma frequency under 0.2 eV may be mostly the k-mesh's noise.", "The remaining notes are on the crystal's structure and ground state.", "The magnetic order is undecided, since the lowest states are too close to rank with confidence.", "The ground state's Fermi level lies about 0.2 eV above a gap of about 0.4 eV, with 1 electron between them for every 12 atoms. r²SCAN puts the filled 5f levels of protactinium too high and the empty ones too low, which can close a gap, and then makes its magnetic order unreliable. Such salts are usually insulators, so the real crystal may well have a gap.", "Spin–orbit coupling takes the ground state's density of states at the Fermi level from 0.26 to 0.34 per eV per atom."]}, "run_times": {"this_property": ["r²SCAN+U single point with band energies, 8 runs (12 atoms, 336 k-points, spin-polarised): from 4.9 min (bands at 884 k-points) to 13 min (bands at 1,301 k-points) on 16 vCPUs, summing to 69 min.", "BoltzTraP2, band interpolation and Boltzmann transport, 4 runs (12 atoms, 2 bands): from 2 s (123 irreducible k-points) to 34 s (2,602 irreducible k-points) on 4 vCPUs, summing to 43 s.", "Together these used 18 vCPU-hours."]}}